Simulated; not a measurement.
{"formula": "K2PaTe3", "space_group": "C2/m", "property": "relaxed structure and formation energy", "method": {"name": "r²SCAN+rVV10", "program": "dft", "known_error": "On compounds of Pa to Cm in our tests, with or without rVV10, it missed over 50 measured formation enthalpies by 0.07 to 0.08 eV per atom and 147 volumes by 2.2% on average. Its competing phases and elements may have used any of our builds. Put on one zero, their energies agreed within 0.13 meV per atom in nine of ten, but about one magnetic run in fifty ended in another state."}, "notes": ["A learned potential took the relaxation's first steps, and DFT finished it. No distortion of lower symmetry was looked for, except any that an order of spins or orbitals brings, so the crystal may be unstable against one.", "The values with spin–orbit coupling rest on a further run, with no atom moved and the spins started along c. All the others leave it out. With Pa to Cm we haven't tested the coupling's effect on the formation energy against measurement, and it can differ much between functionals and between programs.", "The hull is built from a list of measured and predicted phases of these elements, in the same method. Most of those were relaxed by a learned potential and then loosely by DFT, which in a few left the potential's cell as it was.", "In our tests the cohesive energies of Th to Cm missed by up to 1 eV per atom.", "A label such as K1 counts that element's sites, in the structure's order.", "The formation energy is relative to bcc K, tetragonal Pa and trigonal Te.", "Our list of phases has no other structure of this formula, so none was compared.", "Few compounds of Pa have been made, so a missing competing phase is likelier than usual.", "A partly filled 5f shell has several states in r²SCAN, and a calculation can end in one that is up to 0.1 eV per atom above the lowest, with another gap and another ranking of the magnetic orders.", "The moments on protactinium are the spins alone, without the orbital moment, which opposes the spin and is usually as large or larger. The real moments on protactinium, and their order, may be quite different, or they may vanish.", "Protactinium has no stable isotope, so this crystal is radioactive.", "Its gap is called direct or indirect in the zone of the magnetic cell, which is twice as large as the crystal's primitive cell and folds its bands.", "With moments on an open 5f shell, the gap in r²SCAN+rVV10 was typically one to two thirds of HSE06's in our tests, both without spin–orbit coupling, which may narrow them.", "With spin–orbit coupling a gap in r²SCAN+rVV10 is usually too narrow, so it needn't be nearer the real one than the gap without.", "r²SCAN+rVV10 can choose the wrong magnetic order, or give one to a crystal that really has none."], "caution": "Some of these results are doubtful; see the notes after them.", "values": {"formation_energy_eV_per_atom": -1.275, "energy_above_hull_meV_per_atom": 0, "cohesive_energy_eV_per_atom": 3.98, "band_gap_eV": 0.93, "gap_is_direct": true, "least_direct_gap_eV": 0.93, "density_g_per_cm3": 5.07, "volume_Å3_per_atom": 37.79, "magnetic_order": "antiferromagnetic", "kind_of_order_is_decided_in_this_method": true, "net_moment_μB_per_formula_unit": 0.0, "formation_energy_with_spin_orbit_eV_per_atom": -1.27, "band_gap_with_spin_orbit_eV": 0.72, "dimensions_of_bonding": 3, "is_polar": false, "nearest_neighbours_Å": {"Pa–Te": 3.11, "K–Te": 3.36}, "neighbours": {"K1": "6 Te (2 at 3.36 and 4 at 3.61 Å) [KTe₆ octahedron, angles 80 to 100°]", "K2": "6 Te (2 at 3.40 and 4 at 3.43 Å) [KTe₆ octahedron, angles 84 to 96°]", "K3": "6 Te (2 at 3.42, 2 at 3.53 and 2 at 3.64 Å) [KTe₆ octahedron, angles 78 to 104°]", "Pa": "6 Te (4 at 3.11 and 2 at 3.12 Å) [PaTe₆ octahedron, angles 82 to 95°]", "Te1": "2 Pa at 3.12 Å and 4 K (1 at 3.36, 1 at 3.40 and 2 at 3.53 Å)", "Te2": "2 Pa at 3.11 Å and 4 K at 3.42 to 3.64 Å"}, "lowest_mixture_of_other_formulas": [{"formula": "K3PaTe4", "space_group": "P2/c", "share_of_atoms": 0.77, "formation_energy_eV_per_atom": -1.236, "structure_is_by_analogy": true}, {"formula": "K2Pa2Te5", "space_group": "Cmce", "share_of_atoms": 0.2, "formation_energy_eV_per_atom": -1.195, "structure_is_from": "Alexandria"}, {"formula": "Pa7Te", "space_group": "Fm-3m", "share_of_atoms": 0.03, "formation_energy_eV_per_atom": -0.245, "structure_is_from": "Alexandria"}], "energy_above_that_mixture_meV_per_atom": -76}, "structure": {"cell": {"a": 8.078, "b": 13.987, "c": 8.471, "beta": 108.64}, "sites": [["K", "2a", 0, 0, 0], ["K", "2d", 0, 0.5, 0.5], ["K", "4g", 0, 0.3452, 0], ["Pa", "4h", 0, 0.1682, 0.5], ["Te", "4i", 0.2088, 0, 0.7144], ["Te", "8j", 0.2435, 0.1823, 0.2806]], "relaxed_in": "r²SCAN+rVV10", "before_relaxation": {"source": "a calculated one from the Alexandria database", "space_group": "C2/m", "cell": {"a": 8.093, "b": 14.028, "c": 8.669, "beta": 108.42}, "sites": [["K", "2a", 0, 0, 0], ["K", "2d", 0, 0.5, 0.5], ["K", "4g", 0, 0.3447, 0], ["Pa", "4h", 0, 0.1679, 0.5], ["Te", "4i", 0.2041, 0, 0.712], ["Te", "8j", 0.2424, 0.1845, 0.285]]}}, "notes_on_the_results": {"notes": ["Through its 6 Te, Pa shares edges with 3 Pa. That count leaves out K.", "The relaxed crystal is itself among the listed phases, one built by analogy with a form of K₂UTe₃.", "Spin–orbit coupling changes the gap by at most a third, and on average narrows the direct gaps by under a third of the least one, so the bands are taken not to be inverted by it. Its band edges weren't searched for again with spin–orbit coupling, so its gap with that may be too wide."]}, "run_times": {"relaxation_and_ground_state": ["The learned potential PET-MAD, first guess at the structure, which DFT may not use (12 atoms): 11 s on 4 vCPUs (AMD EPYC).", "r²SCAN+rVV10 single point, 2 runs (12 atoms): 22 s (45 k-points, light settings) and 44 s (3×3×3 k-mesh, spin-polarised) on 4 vCPUs (Intel Xeon).", "r²SCAN+rVV10 single point, 14 runs (spin-polarised): from 7 s (12 atoms, 48 k-points, light settings) to 38 s (24 atoms, 24 k-points, light settings) on 16 vCPUs, summing to 4.4 min.", "r²SCAN+rVV10 relaxation, 4 runs (spin-polarised): from 22 s (24 atoms, 50 k-points, 2 steps) to 75 s (24 atoms, 30 k-points, 5 steps) on 16 vCPUs, summing to 2.8 min.", "r²SCAN+rVV10 single point with band energies, 3 runs (24 atoms, 50 k-points, spin-polarised): from 67 s (bands at 82 k-points) to 2.9 min (bands at 59 k-points) on 16 vCPUs, summing to 5.9 min.", "r²SCAN+rVV10 single point with band energies (24 atoms, 18 k-points, bands at 12 k-points, spin-polarised): 6.8 min on 16 vCPUs (Intel Xeon).", "r²SCAN+rVV10+SOC single point with band energies (24 atoms, 18 k-points, bands at 12 k-points): 3.1 min on 16 vCPUs (Intel Xeon).", "Together these used 6.2 vCPU-hours."]}}